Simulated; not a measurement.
{"formula": "Sc5PdAl4", "space_group": "P4/mmm", "property": "plasma frequency and Fermi velocity", "method": {"name": "r²SCAN", "program": "The DFT code and BoltzTraP2 26.3.1", "known_error": "In our tests on 28 metals, its plasma frequencies missed the measured ones by 13% in the median and were mostly too high, most of all in the magnets Fe and FeSn, at 1.7 and 2.6 times the measured."}, "notes": ["BoltzTraP2 interpolated the bands from 4680 irreducible k-points. The sums over the Fermi surface are at 300 K, without spin–orbit coupling. The plasma frequency is Drude's, unscreened. All electrons are taken to have one mean free path λ, which isn't calculated. Correlations that make electrons heavier are left out."], "structure": {"cell": {"a": 3.369, "c": 16.683}, "sites": [["Sc", "1a", 0, 0, 0], ["Sc", "2g", 0, 0, 0.202], ["Sc", "2g", 0, 0, 0.4056], ["Pd", "1d", 0.5, 0.5, 0.5], ["Al", "2h", 0.5, 0.5, 0.1009], ["Al", "2h", 0.5, 0.5, 0.3032]], "relaxed_in": "r²SCAN", "starting_structure": "a calculated one from the Alexandria database"}, "values": {"plasma_frequency_eV": 3.24, "rms_fermi_velocity_1e5_m_per_s": 4.41, "resistivity_times_mean_free_path_1e-16_ohm_m2": 21.7, "lowest_plasma_frequency_eV": 2.36, "highest_plasma_frequency_eV": 3.6, "resistivity_times_mean_free_path_along_best_axis_1e-16_ohm_m2": 17.8, "resistivity_times_mean_free_path_along_worst_axis_1e-16_ohm_m2": 38.3}, "ground_state": {"method": "r²SCAN", "program": "dft", "energy_above_hull_meV_per_atom": 19, "magnetic_order": "none"}, "notes_on_the_results": {"notes": ["The plasma frequency is 3.60 eV in the ab plane and 2.36 along c, with a root mean square of 3.24. On their own k-mesh, these sums have 0.39 states per eV and atom at the Fermi level.", "The resistivity times λ is 17.8 × 10⁻¹⁶ Ω m² in the ab plane and 38.3 along c, with a harmonic mean of 21.7."]}, "run_times": {"this_property": ["r²SCAN single point with band energies (10 atoms, 256 k-points, bands at 56 k-points): 17 s on 4 vCPUs (AMD EPYC).", "r²SCAN single point with band energies, 13 runs (10 atoms, 256 k-points): from 8 s (bands at 128 k-points) to 28 s (bands at 1,560 k-points) on 16 vCPUs, summing to 3.5 min.", "BoltzTraP2, band interpolation and Boltzmann transport, 5 runs (10 atoms, 8 bands): from 4 s (56 irreducible k-points) to 24 s (1,810 irreducible k-points) on 4 vCPUs (Intel Xeon), summing to 49 s.", "BoltzTraP2, band interpolation and Boltzmann transport (10 atoms, 8 bands, 4,680 irreducible k-points): 3.2 min on 32 vCPUs (AMD EPYC).", "Together these used 2.7 vCPU-hours."]}}